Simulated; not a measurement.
{"formula": "Cu2Au2Zn", "space_group": "C2/m", "property": "Mössbauer parameters", "of": {"nucleus": "197Au"}, "method": {"name": "r²SCAN", "program": "dft", "known_error": "Those of linear gold(I) were 11 to 38% too small, and those of square-planar gold(III) up to 1.9 mm/s off, most of all where the measured one is near zero."}, "notes": ["Spin–orbit coupling is left out, which can move the gradients at and beside Au. In our tests it moved some heavy elements' by next to nothing, and Bi's in Bi₂Se₃ by over half."], "values": {"sites": {"Au": {"isomer_shift_mm_per_s": null, "quadrupole_splitting_mm_per_s": -0.77, "Vzz_1e21_V_per_m2": -6.63, "asymmetry": 0.78, "Vzz_axis": "at 80° to its shortest bond (to Zn)"}}}, "structure": {"cell": {"a": 8.449, "b": 3.876, "c": 5.981, "beta": 132.59}, "sites": [["Cu", "4i", 0.1922, 0, 0.5863], ["Au", "4i", 0.4119, 0, 0.2006], ["Zn", "2a", 0, 0, 0]], "relaxed_in": "r²SCAN", "starting_structure": "a calculated one from the Alexandria database"}, "ground_state": {"method": "r²SCAN", "program": "dft", "energy_above_hull_meV_per_atom": 14, "magnetic_order": "none"}, "notes_on_the_results": {"notes": ["The parameters are for atoms at rest. Velocities are for the γ ray of 77.3 keV. The splitting has the sign of eQVzz, for the ground level's tabulated quadrupole moment Q of +547 mb (Stone, IAEA, INDC(NDS)-0833, 2021).", "At Au the isomer shift comes out as +1.92 mm/s.", "By Löwdin's projections in the DFT code, Au's d orbitals hold 9.77 electrons, and dxy + dx²−y² − (dxz + dyz)/2 − dz² is 0.00, with z along the axis of Vzz. These counts move charge from anions to cations, so they compare only between sites with like neighbours, and to about 0.03 electron. A positive imbalance makes Vzz more positive, but uneven p orbitals, which aren't counted, often outweigh it.", "The isomer shift is against a source in Pt, from the density at the nucleus by a straight line that is fitted to the measured shifts of 12 sites. It misses those by nearly a fifth of their range, so the shift isn't given as a value."]}, "run_times": {"this_property": ["r²SCAN single point with electric field gradients (5 atoms, 5,808 k-points): 59 s on 16 vCPUs (Intel Xeon).", "r²SCAN single point with electric field gradients on a coarser k-mesh as a check (5 atoms, 2,640 k-points): 53 s on 4 vCPUs (Intel Xeon).", "r²SCAN single point (5 atoms, 1,296 k-points): 38 s on 4 vCPUs (AMD EPYC).", "Together these used 22 vCPU-minutes."]}}